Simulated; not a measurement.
{"formula": "RbTlUO4", "space_group": "I4mm", "property": "band gap", "method": {"name": "HSE06, without phonons or spin–orbit coupling, but for the values that name the coupling", "program": "dft", "known_error": "In our three tests on gaps that end in an empty f level, HSE06 without spin–orbit coupling lay 0 to 1.1 eV above the measured optical gap."}, "notes": ["The change that spin–orbit coupling makes to the gap is from HSE06 made self-consistent with it.", "Coordinates of k are in the reciprocal axes of the conventional cell."], "structure": {"cell": {"a": 4.371, "c": 14.061}, "sites": [["Rb", "2a", 0, 0, 0], ["Tl", "2a", 0, 0, 0.3015], ["U", "2a", 0, 0, 0.6605], ["O", "2a", 0, 0, 0.5249], ["O", "2a", 0, 0, 0.7971], ["O", "4b", 0, 0.5, 0.1615]], "relaxed_in": "r²SCAN", "starting_structure": "a calculated one from the Alexandria database"}, "values": {"band_gap_eV": 3.74, "gap_type": "indirect", "valence_top_at": "Γ", "conduction_bottom_at": "zone-boundary point k = (0.5, 0.5, 0)", "least_direct_gap_eV": 3.91, "least_direct_gap_at": "Γ", "band_gap_with_spin_orbit_eV": 3.07, "least_direct_gap_with_spin_orbit_eV": 3.59}, "ground_state": {"method": "r²SCAN", "program": "dft", "energy_above_hull_meV_per_atom": 7, "band_gap_eV": 2.11, "band_gap_with_spin_orbit_eV": 1.6, "magnetic_order": "none"}, "run_times": {"this_property": ["HSE06 single point with band energies, 2 runs (7 atoms): 24 s (32 k-points, bands at 2 k-points) and 27 s (64 k-points, bands at 4 k-points) on 16 vCPUs (Intel Xeon).", "HSE06+SOC single point with band energies (7 atoms, 32 k-points, bands at 2 k-points): 73 s on 16 vCPUs (Intel Xeon).", "Together these used 33 vCPU-minutes."]}}